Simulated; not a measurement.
{"formula": "Ti6Mo5Ni", "space_group": "Cmmm", "property": "optical response and colour of a metal", "method": {"name": "r²SCAN", "program": "dft", "known_error": "In our tests on 21 metals, its reflectance near 633 nm missed the measured one by 4 percentage points in the median, but by 19 to 28 in copper, TiN and AuAl₂, and in an earlier test by 38 in VN."}, "notes": ["The spectrum is that of independent particles, without local fields or spin–orbit coupling. The free electrons' damping isn't calculated, but taken as 0.1 eV. The transitions between bands are smeared by 0.1 eV, and their lifetimes, which would smooth peaks and dips, are left out.", "A reflectance is a flat surface's at normal incidence, and the colour is that of its mirror reflection in daylight. They and ε are means over polarisations. The film is free-standing and has that mean ε, and the sunlight is AM1.5G. The sphere is far smaller than the wavelength, and a value for a range is a mean over photon energy.", "The lowest plasmon is taken as the first energy at which ε₁ rises through zero with an ε₂ under 2, or under 5 if that zero is sharp. The strongest peak of energy loss can lie far higher. Over 8 eV ε₁ often grazes zero, so the plasmon can be many eV wide, and another zero could have counted. Its energy hasn't been tested against measurement."], "values": {"unscreened_plasma_energy_of_free_electrons_eV": 4.93, "least_unscreened_plasma_energy_over_polarisations_eV": 3.89, "polarisation_of_plasmon_and_onset": "along c", "lowest_plasmon_eV": 11.07, "interband_onset_eV": null, "reflectance_percent": {"450 nm": 55, "550 nm": 54, "633 nm": 59, "650 nm": 61}, "permittivity_at_633_nm": {"ε1": -6.1, "ε2": 18}, "interband_ε2": {"0.5 eV": 163, "0.75 eV": 80, "1 eV": 55, "1.25 eV": 38, "1.5 eV": 25, "2 eV": 17, "3 eV": 19, "5 eV": 12}, "plasmonic_quality_−ε1/ε2_at_633_nm": 0.34, "colour_CIELAB": {"L*": 79, "a*": 3, "b*": 0, "C*": 3}, "sunlight_absorbed_by_an_opaque_piece_percent": 32, "daylight_through_a_10_nm_film_percent": 23, "width_of_hyperbolic_range_eV": 0.0, "absorption_of_a_small_sphere_in_water_um2_per_um3": {"400 to 700 nm": 13, "700 to 1350 nm": 3.3}, "mean_interband_ε2_from_800_to_2500_nm": 62}, "structure": {"cell": {"a": 4.43, "b": 13.217, "c": 6.255}, "sites": [["Ti", "4k", 0, 0, 0.2514], ["Ti", "8n", 0, 0.3336, 0.2546], ["Mo", "2b", 0.5, 0, 0], ["Mo", "4i", 0, 0.1659, 0], ["Mo", "4j", 0, 0.1642, 0.5], ["Ni", "2c", 0.5, 0, 0.5]], "relaxed_in": "r²SCAN", "starting_structure": "a calculated one from the Alexandria database"}, "ground_state": {"method": "r²SCAN", "program": "dft", "energy_above_hull_meV_per_atom": 70, "magnetic_order": "none"}, "notes_on_the_results": {"notes": ["The free electrons' plasma energy is 4.93 eV (4.6 along a, 3.9 along b and 6.0 along c). The plasmon is given for light polarised along c, where the crystal conducts best. That polarisation's ε₁ first rises through zero at 3.07 eV, but with an ε₂ of 18 that is too damped to count as a plasmon. The lowest zero that is sharp, or has little loss, is the plasmon at 11.07 eV.", "Up to 8 eV, the mean ε₂ of the transitions between bands has a local peak of 23 at 3.9 eV. For light polarised along c, the ε₂ of the transitions between bands is already over 1 at 0.3 eV, the lowest energy that is looked at, so no onset is given. A clear window, in which it stays under 1 just above the plasmon, is looked for only where the plasmon lies under 5 eV.", "At 633 nm, depending on the polarisation, it reflects 58% along a, 62% along b and 59% along c, a contrast of 4 points.", "The absorption of a small sphere of it in water has no strong, clear peak between 0.5 and 5 eV, but rises to 36 μm² per μm³ by 5 eV. The sphere's plasmon needs ε₁ near −3.5 and a small ε₂.", "From 3.07 eV to 3.73 eV, ε₁ is negative for one polarisation and positive for another, and that is the widest of several such stretches. But to count as hyperbolic it has to be larger in size than ε₂ in both, and no such range is 0.05 eV wide. Within that stretch it comes nearest at 3.40 eV, where ε is 0.80 + 18i along a, 1.6 + 19i along b and −0.67 + 19i along c."]}, "run_times": {"this_property": ["r²SCAN single point with independent-particle optics (12 atoms, 320 k-points, 80-point k-mesh for the optics, 200 bands, k·p interpolation between the k-points): 2.3 min on 4 vCPUs (AMD EPYC)."]}}